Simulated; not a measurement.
{"series": "MoO2(acac)2* → MoO(acac)2* + O* (acac is acetylacetonate, C5H7O2) on Mo(321)", "what_changes": "the layer that covers the face", "about": "These values are gathered from the members' own records, and the series may have further members that aren't given here. A pair of members is compared in the methods that have both. The methods disagree on it if two put it in opposite orders, each by more than any stated margin, and it's otherwise too close to tell if one is within that margin. Signs are counted likewise. A percentage is null where the mean size is within the margin. Agreement between methods doesn't show that they're right.", "quantities": [{"quantity": "the top above the free molecule, in eV", "methods_and_checks": ["Plane-wave PAW DFT. rev-vdW-DF2 made the structures and vibrations, from starts that learned potentials proposed, and r²SCAN+rVV10, optB88-vdW and RPBE are single points on those structures. optB88-vdW is close kin to rev-vdW-DF2, so their agreement shows little. RPBE has no dispersion, so it binds large fragments too weakly, to the slab and to each other. A star marks what is adsorbed. Energies are electronic, with no zero-point energy unless they say so. PET-MAD ran with D3 dispersion. A covered cell keeps its whole layer, and no barrier to getting through that is counted. Against 15 barriers of small molecules on Ru, Rh, Ir and NiAl, derived from measurements (three are those of functionals that match molecular beams, one of them RPBE), the mean absolute error was 0.41 eV (46% of the mean size) in rev-vdW-DF2, 0.50 (55%) in r²SCAN+rVV10, 0.35 (39%) in optB88-vdW and 0.16 (18%) in RPBE. On average rev-vdW-DF2 put the 7 from the gas 0.56 eV (77%) too low, the 5 splittings on the surface 0.29 eV (31%) too low and the 3 recombinations 0.28 eV (22%) too high. In rev-vdW-DF2, 29 differences between them of over 0.2 eV (0.87 on average) were 58% off, and 86% had the right sign. So rev-vdW-DF2 missed our pass mark (0.2 eV and 25%, with differences under 50% off and 85% right in sign). RPBE met it. Trends between faces are barely tested. No measured case had a halogen, a precursor or a large ligand, or was on Mo or a silicide. That check is of clean faces. Among spectators only two values were checked, water's binding among O on Ru and CO's barrier to burning among O on Rh (with 0.44 of a layer, against the measured 0.5), and the mean absolute error was 0.18 eV (20% of the mean size) in rev-vdW-DF2, 0.33 (37%) in r²SCAN+rVV10, 0.18 (21%) in optB88-vdW and 0.27 (30%) in RPBE. These are too few for a pass."], "members": [{"member": "none", "rev-vdW-DF2": -7.03, "r²SCAN+rVV10": -7.86, "optB88-vdW": -6.83, "RPBE": -3.39}, {"member": "acac*, 2 in the cell, or 1.2 a nm² (acac is acetylacetonate, C5H7O2)", "note": "Its own record lists doubts.", "rev-vdW-DF2": -5.54, "r²SCAN+rVV10": -6.24, "optB88-vdW": -5.92, "RPBE": -2.58}, {"member": "Al*, 9 in the cell, or 5.4 a nm²", "note": "Its own record lists doubts.", "rev-vdW-DF2": -5.05, "r²SCAN+rVV10": -5.5, "optB88-vdW": -5.25, "RPBE": -2.0}, {"member": "CH3*, 9 in the cell, or 5.4 a nm²", "note": "Its own record lists doubts. ", "rev-vdW-DF2": -4.02, "r²SCAN+rVV10": -4.67, "optB88-vdW": -4.07, "RPBE": 0.8}, {"member": "CO*, 9 in the cell, or 5.4 a nm²", "note": "Its own record lists doubts. ", "rev-vdW-DF2": -4.38, "r²SCAN+rVV10": -4.88, "optB88-vdW": -4.58, "RPBE": -0.88}, {"member": "Si*, 9 in the cell, or 5.4 a nm²", "note": "Its own record lists doubts.", "rev-vdW-DF2": -3.85, "r²SCAN+rVV10": -4.33, "optB88-vdW": -3.95, "RPBE": -1.1}, {"member": "H*, 13 in the cell, or 7.8 a nm²", "note": "In DFT a rough band between a minimum of the reactants and one of the products showed no saddle above both, so the top is the highest minimum on it. Its own record lists doubts.", "rev-vdW-DF2": -5.38, "r²SCAN+rVV10": -6.08, "optB88-vdW": -5.05, "RPBE": -1.31}, {"member": "O*, 13 in the cell, or 7.8 a nm²", "note": "On the lowest proposed path DFT found no saddle, and its start relaxed straight to the products. Its own record lists doubts.", "rev-vdW-DF2": -3.19, "r²SCAN+rVV10": -3.91, "optB88-vdW": -3.27, "RPBE": 0.46}, {"member": "NH*, 15 in the cell, or 9.0 a nm²", "note": "Its own record lists doubts. ", "rev-vdW-DF2": -3.22, "r²SCAN+rVV10": -3.71, "optB88-vdW": -3.35, "RPBE": -0.11}, {"member": "B*, 27 in the cell, or 16.2 a nm²", "note": "The saddle's mode hardly changes the reacting Mo–O distance, so it's mainly another motion, such as a turn, a slide or an approach to the slab. Its own record lists doubts.", "rev-vdW-DF2": -3.6, "r²SCAN+rVV10": -3.94, "optB88-vdW": -3.7, "RPBE": -0.8}], "agreement": {"margin": 0.05, "all methods but RPBE": {"on_each_member's_sign": {"agree": 10, "disagree": 0}, "on_each_pair's_order": {"agree": 42, "disagree": 2, "too_close_to_tell": 1}}, "all methods": {"on_each_member's_sign": {"agree": 8, "disagree": 2}, "on_each_pair's_order": {"agree": 37, "disagree": 7, "too_close_to_tell": 1}}, "r²SCAN+rVV10 against rev-vdW-DF2": {"on_each_member's_sign": {"agree": 10, "disagree": 0}, "on_each_pair's_order": {"agree": 43, "disagree": 0, "too_close_to_tell": 2}, "mean_difference": -0.586, "mean_absolute_difference_as_percent_of_the_mean_size": 12.9, "mean_absolute_difference_in_changes_between_members_as_percent_of_their_mean_size": 12.8}, "optB88-vdW against rev-vdW-DF2": {"on_each_member's_sign": {"agree": 10, "disagree": 0}, "on_each_pair's_order": {"agree": 43, "disagree": 1, "too_close_to_tell": 1}, "mean_difference": -0.071, "mean_absolute_difference_as_percent_of_the_mean_size": 3.9, "mean_absolute_difference_in_changes_between_members_as_percent_of_their_mean_size": 15.8}, "RPBE against rev-vdW-DF2": {"on_each_member's_sign": {"agree": 8, "disagree": 2}, "on_each_pair's_order": {"agree": 38, "disagree": 6, "too_close_to_tell": 1}, "mean_difference": 3.44, "mean_absolute_difference_as_percent_of_the_mean_size": 75.9, "mean_absolute_difference_in_changes_between_members_as_percent_of_their_mean_size": 52.0}}}]}